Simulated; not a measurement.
{"formula": "Ba2MgZn3Al4", "space_group": "P-4m2", "property": "electric field gradients and quadrupole couplings", "method": {"name": "r²SCAN", "program": "dft", "known_error": "In our tests on 74 crystals, 83 quadrupole couplings of various elements lay typically 10% from the measured ones, and within 25% four times in five, though small ones can be far off."}, "notes": ["The gradients are for atoms at rest. Vzz is the tensor's principal value of largest size. A coupling is the size of eQVzz/h, for the isotope's tabulated quadrupole moment Q (Stone, IAEA, INDC(NDS)-0833, 2021). A site's number counts its element's sites in the structure's order."], "caution": "Some of these results are doubtful; see the notes after them.", "structure": {"cell": {"a": 4.543, "c": 11.395}, "sites": [["Ba", "2g", 0, 0.5, 0.2566], ["Mg", "1a", 0, 0, 0], ["Zn", "1b", 0.5, 0.5, 0], ["Zn", "2g", 0, 0.5, 0.6254], ["Al", "1c", 0.5, 0.5, 0.5], ["Al", "1d", 0, 0, 0.5], ["Al", "2g", 0, 0.5, 0.8618]], "relaxed_in": "r²SCAN", "starting_structure": "a calculated one from the Alexandria database"}, "values": {"sites": {"Ba": {"Vzz_1e21_V_per_m2": 4.57, "asymmetry": 0.36, "isotope": "137Ba", "quadrupole_coupling_size_MHz": 26.1, "highest_NQR_line_MHz": 13.3}, "Mg": {"Vzz_1e21_V_per_m2": -0.87, "asymmetry": 0.0, "isotope": "25Mg", "quadrupole_coupling_size_MHz": 4.18, "highest_NQR_line_MHz": 1.25}, "Zn1": {"Vzz_1e21_V_per_m2": -1.15, "asymmetry": 0.0, "isotope": "67Zn", "quadrupole_coupling_size_MHz": 3.39, "highest_NQR_line_MHz": 1.02}, "Zn2": {"Vzz_1e21_V_per_m2": 0.15, "asymmetry": 0.79, "isotope": "67Zn", "quadrupole_coupling_size_MHz": 0.452, "highest_NQR_line_MHz": 0.124}, "Al1": {"Vzz_1e21_V_per_m2": -1.54, "asymmetry": 0.0, "Vzz_axis": "along c", "isotope": "27Al", "quadrupole_coupling_size_MHz": 5.45, "highest_NQR_line_MHz": 1.64}, "Al2": {"Vzz_1e21_V_per_m2": -1.47, "asymmetry": 0.0, "Vzz_axis": "along c", "isotope": "27Al", "quadrupole_coupling_size_MHz": 5.21, "highest_NQR_line_MHz": 1.56}, "Al3": {"Vzz_1e21_V_per_m2": -0.55, "asymmetry": 0.14, "Vzz_axis": "at right angles to c", "isotope": "27Al", "quadrupole_coupling_size_MHz": 1.96, "highest_NQR_line_MHz": 0.584}}}, "ground_state": {"method": "r²SCAN", "program": "dft", "energy_above_hull_meV_per_atom": 51, "magnetic_order": "none"}, "notes_on_the_results": {"notes": ["By Löwdin's projections, Al1's p orbital along the axis of Vzz holds 0.94 electrons, and the two across it 0.78 each on average; Al2's p orbital along the axis of Vzz holds 0.93 electrons, and the two across it 0.79 each on average; Al3's p orbital along the axis of Vzz holds 0.95 electrons, and the two across it 0.95 each on average. These counts move charge from anions to cations, so they compare only between sites with like neighbours, and to about 0.03 electron. In our tests an imbalance of under 0.2 electron followed the gradient poorly.", "At Ba, Mg, Zn1 and Zn2, a coarser mesh of k-points may change the gradient by up to a quarter, or by 0.04 × 10²¹ V/m² where it is small."]}, "run_times": {"this_property": ["r²SCAN single point with electric field gradients (10 atoms, 1,620 k-points): 20 s on 16 vCPUs (AMD EPYC).", "r²SCAN single point with electric field gradients (10 atoms, 784 k-points): 36 s on 4 vCPUs (AMD EPYC).", "r²SCAN single point (10 atoms, 384 k-points): 25 s on 4 vCPUs (AMD EPYC).", "Together these used 9.4 vCPU-minutes."]}}